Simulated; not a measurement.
{"formula": "BaAgTeF", "space_group": "P4/nmm", "property": "core-level shift in X-ray photoemission", "of": {"line": "Ba 3d", "reference": "barium, in space group 229"}, "method": {"name": "r²SCAN without spin–orbit coupling, with a core electron taken out of one atom in a supercell of 64 atoms, and the valence electrons relaxed (ΔSCF). Our own script subtracts the reference crystal's result", "program": "VASP 6.6.1, with our DFT code and pydefect 0.10.1 for a charged supercell's images", "known_error": "Our only tests on halides were five lines of Cl, Br and I, whose shifts lay from 0.3 eV below rough measured ones to 1.7 above them, and in oxides with a gap most shifts were about 1 eV too high."}, "notes": ["The hole leaves the supercell charged. The screening part includes a correction of +0.31 eV for its periodic images, with the electrons' permittivity of 4.8 to 6.2 that our DFT code gives in r²SCAN.", "Counted from the valence band's top, as the known error's measurements of such crystals are too, a shift tells as much of that top as of the atom's charge. Counted from the Fermi level, as most spectra are, the line would lie higher by up to that top's real distance from the conduction band. The top is r²SCAN's, whose error differs between kinds of state, so a small shift between two crystals with unlike tops may be the functional's.", "If the valence band's top is mainly of the p states of Te, spin–orbit coupling would raise it, and the shift with it, by tenths of an eV.", "A positive shift is a higher binding energy than the reference's. The initial-state part is from the level's depth in the ground state, and the screening part is positive where the hole is screened less well than in the reference. Satellites, vibrations and surfaces are left out.", "The level's depth is from the crystal's own cell, and the screening part from two runs of the supercell with the same settings, with the hole and without. There the hole's atom is a species of its own, and the others may have softer PAW files.", "The reference was calculated at its measured structure.", "The remaining notes are on the crystal's structure and ground state.", "r²SCAN+rVV10 puts Cu's and Ag's filled d levels too high, so such a compound's gap is typically 0.6 to 1.1 eV too narrow, and can close.", "With spin–orbit coupling a gap in r²SCAN+rVV10 is usually too narrow, so it needn't be nearer the real one than the gap without."], "structure": {"origin_choice": 2, "cell": {"a": 4.529, "c": 9.544}, "sites": [["Ag", "2a", 0.75, 0.25, 0], ["Ba", "2c", 0.25, 0.25, 0.3538], ["Te", "2c", 0.25, 0.25, 0.8129], ["F", "2b", 0.75, 0.25, 0.5]], "relaxed_in": "r²SCAN+rVV10", "starting_structure": "a calculated one from the Materials Project"}, "values": {"binding_energy_from_the_valence_band_top_eV": 780.19, "binding_energy_shift_eV": -0.31, "initial_state_part_eV": -1.86, "screening_part_eV": 1.56, "counted_from": "the valence band's top", "reference_counted_from": "the Fermi level"}, "ground_state": {"method": "r²SCAN+rVV10", "program": "our DFT code", "energy_above_hull_meV_per_atom": 0, "magnetic_order": "none"}, "run_times": {"this_property": ["Our DFT code, r²SCAN DFPT permittivity and Born charges with their ground state (8 atoms, 100 k-points, further k-points of its own for the field's response): 17 s on 16 vCPUs (AMD EPYC).", "pydefect, image-charge correction: 1 s on 4 vCPUs (Intel Xeon).", "Its runs, timed or not, include those on its reference."]}}